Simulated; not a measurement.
{"formula": "KLi2SbS4", "space_group": "I-42m", "property": "spin–orbit splittings at the band edges", "method": {"name": "r²SCAN with spin–orbit coupling", "program": "dft", "known_error": "In our tests on 11 semiconductors with no atom heavier than tellurium, r²SCAN's split-off energies were typically 5% under the measured ones (in Carrier and Wei, arXiv:cond-mat/0403409), while its gaps are usually too narrow, and its spin splittings have had only one test against measurement (Sakano et al., arXiv:1205.3005)."}, "notes": ["The bands, and so the gap, were made self-consistent with spin–orbit coupling, with no atom moved.", "Coordinates of k are in the reciprocal axes of the conventional cell.", "The remaining notes are on the crystal's structure and ground state.", "The gap in r²SCAN is typically 20 to 30% too narrow, by our tests."], "values": {"r²SCAN_gap_without_the_coupling_eV": 2.57, "r²SCAN_gap_with_the_coupling_eV": 2.56, "valence_top_at": "near k = (0.05, 0.04, 0.99)", "conduction_bottom_at": "zone-boundary point k = (0, 0, 1)", "valence_spin_splitting_meV": 17, "valence_spin_splitting_coefficient_α_eV_Å": 0.19, "conduction_spin_splitting_meV": 0, "conduction_spin_splitting_coefficient_α_eV_Å": "under 0.05"}, "structure": {"cell": {"a": 6.725, "c": 8.49}, "sites": [["K", "2a", 0, 0, 0], ["Li", "4d", 0, 0.5, 0.25], ["Sb", "2b", 0, 0, 0.5], ["S", "8i", 0.2011, 0.2011, 0.3405]], "relaxed_in": "r²SCAN", "starting_structure": "a calculated one, made by putting other elements into a structure from the Materials Project or the Crystallography Open Database and relaxing it with the learned potential PET-OMat"}, "ground_state": {"method": "r²SCAN", "program": "dft", "energy_above_hull_meV_per_atom": 0, "magnetic_order": "none"}, "notes_on_the_results": {"notes": ["Without the coupling, the valence edge at the zone-boundary point k = (0, 0, 1) has three levels within 52 meV. With it, the second pair of levels there lies 45 meV lower than the first, and the third 75 meV lower. The closest fit to one threefold level has a split-off energy of 39 meV. That doesn't count as a value, since unrelated levels can fit so small an energy by chance.", "Without the coupling, the conduction edge isn't a threefold level that lies clear of the other bands, so it gets no split-off energy.", "Spins at the valence edge: the band's two branches lie 17 meV apart. The edge lies 0.063 Å⁻¹ from the zone-boundary point k = (0, 0, 1), where time reversal makes them meet, and 6.9 meV higher than the band there. Near that point they part by 2αk, with a linear coefficient α of 0.19 eV Å across [0 0 1] and next to nothing along it. The spins turn the opposite way to k as k goes round the point, in Dresselhaus's pattern. Their component along any one axis makes up at most 50% of their squared length, with each direction of k weighted by its splitting squared. Rashba's pattern makes up 0% of the spins' squared length, with the same weights.", "Spins at the conduction edge: the band's two branches lie within 1 meV of each other. Near the zone-boundary point k = (0, 0, 1) they have no splitting that is linear in k, or one with a coefficient under 0.05 eV Å."]}, "run_times": {"this_property": ["r²SCAN+SOC single point with band energies (8 atoms, 75 k-points, with a search for the band edges over many further k-points): 13 s on 16 vCPUs (AMD EPYC)."]}}